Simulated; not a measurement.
{"material": "amorphous SiO₂/largely crystalline HfO₂ with an oxide layer of 75% Dy and 25% Sc", "family": "dipole layers between amorphous silica and largely crystalline hafnia", "design": {"dopant": "Sc", "codopant": "Dy", "share": 75}, "added_cations_1e14_per_cm2": {"Dy": 5.44, "Sc": 1.81}, "method": "Learned potentials made this structure. NEP89 quenched the two films, and PET-MAD relaxed them, and then, with every mass set to 25 u, melted the middle of the stack at 5000 K, held it at 3200 K for 4.5 ps, cooled it to 1400 K in 9 ps and then to 100 K, and relaxed it. r²SCAN in our DFT code at 500 eV (PAW, Γ point, dipole correction) then relaxed it for up to 12 steps, towards 0.12 eV/Å. Atoms tagged 0 stayed where the potentials put them, and those tagged 2 moved as one body. The undoped stacks' and crystalline oxides' values were calculated beforehand in our DFT code, with the same PAW files. A threshold shift is the vacuum step of a blank, which is the same stack with a layer of HfO₂, less this stack's. The learned potential is poor for open 4f shells, so it melted Y in place of Dy, and only the DFT relaxation tells the two apart. There Dy is trivalent, with its 4f electrons held in the core, so their levels are left out of the gap.", "check_against_measurements": "This method missed its check: for six elements, differences between mean shifts were 0.32 V off, where 0.25 was allowed and predicting no change gives 0.44. That supports a large change's direction, and not its size. The other quantities are unchecked. Measured with Dy alone, in other stacks: about −0.25 V from a 1 nm cap, of which an unknown share reached the interface (Van Elshocht et al., Journal of Vacuum Science and Technology B 27, 209, 2009). Measured with Sc alone, in other stacks: −0.05 V for a whole film of its oxide, with fixed charge taken out (Adachi et al., ECS Transactions 11(4), 157, 2007).", "limits": "There is no silicon channel, gate metal or fixed charge, and the layer was put at the interface by hand. The potentials have no explicit long-range electrostatics. PET-MAD's energies favour large dipoles more than r²SCAN's do, so it probably exaggerates differences between layers. The slab's free faces can set its gap. The melt's height is fixed by an assumed volume for each oxide, which the added thickness mostly repeats.", "note": "This is one small glass. Its step scatters from glass to glass by 0.6 to 1.2 V, depending on the layer, so only the mean of many is a prediction. A state's shares are as our DFT code divides it among the atoms, and another division would give other shares.", "caution": "Some of these results are doubtful; see the notes after them.", "zero_of_the_shifts": "The blank only adds HfO₂ to HfO₂, which should shift nothing, yet its vacuum step lies 0.26 ± 0.05 V from that of the stack with no layer, for an unknown cause. So the zero of these shifts is unsure by about that much, and those from the blank were mostly more negative than the measured ones.", "threshold_shift_of_all_cells_V": {"mean": -0.432, "standard_error": 0.078, "cells": 127, "mean_from_the_stack_with_no_layer": -0.169}, "r2SCAN": {"vacuum_step_hafnia_less_silica_eV": -0.37, "slab_gap_eV": 4.215, "highest_filled_state_shares": {"O": 0.95, "Si": 0.0, "Hf": 0.02, "Dy": 0.02, "Sc": 0.01}, "lowest_empty_state_shares": {"O": 0.65, "Si": 0.21, "Hf": 0.03, "Dy": 0.11, "Sc": 0.01}, "threshold_shift_V": -0.514, "largest_force_left_eV_per_angstrom": 0.119, "dopants": {"Dy": {"effective_coordination_number": 5.19, "oxygen_bond_angstrom": 2.254, "share_of_its_oxygens_on_Si": 0.41, "share_of_its_oxygens_on_Hf": 0.56}, "Sc": {"effective_coordination_number": 4.67, "oxygen_bond_angstrom": 2.074, "share_of_its_oxygens_on_Si": 0.0, "share_of_its_oxygens_on_Hf": 0.67}}, "Si_O_Si_bridges": 43, "oxygens_on_one_Si": 10, "O_O_bonds": 0}, "structure_from_the_learned_potentials": {"cell_angstrom": [10.5, 10.5, 29.0], "elements": "O Si O O O O Si O O O Si O O Si O O Si Si Si O O Si O O O Si Si O Si O O O Si O O Si Si O O Si O Si O Si O O O O Si Si O O Si O O Si O O Si O O O O O O O Si O O O Si O O O Hf O O O O O Hf O O Hf O O Hf O O O Hf O O O Hf O O O Hf O Hf O O O O O O O O O O O Hf O O Hf Hf Hf O O Hf O O Hf Hf Hf Hf Hf Hf Hf O O O Hf Hf Hf O O O O O O Hf O O O O O O Dy O O Sc O O Dy O Sc Dy Dy O O Dy Dy", "tags": "01001000101100110111010010110011010010011000100000010010000101110110111111221222111211221221211221211122211212222211212222212122211111112111121211111111111111111111", "positions_angstrom": [[7.891, 5.193, 6.357], [9.305, 1.779, 10.313], [6.822, 0.282, 8.087], [1.609, 0.13, 8.037], [2.92, 3.736, 12.015], [0.536, 1.276, 5.916], [8.693, 3.921, 7.021], [8.406, 7.182, 8.058], [3.391, 9.427, 11.891], [0.491, 7.145, 7.95], [8.918, 4.638, 10.13], [7.755, 1.823, 9.898], [2.058, 3.404, 5.407], [9.74, 7.282, 8.997], [9.782, 6.077, 10.167], [7.243, 9.192, 9.988], [4.563, 2.6, 8.296], [2.7, 8.011, 11.378], [2.23, 5.17, 11.635], [7.478, 5.051, 10.644], [5.439, 8.671, 7.79], [8.636, 9.37, 10.816], [3.94, 5.146, 5.268], [1.858, 6.798, 5.678], [2.39, 5.337, 9.989], [4.308, 0.776, 5.967], [5.915, 5.352, 10.979], [1.18, 8.506, 11.667], [6.03, 9.64, 8.94], [7.02, 7.79, 5.884], [5.678, 10.008, 12.93], [4.311, 1.437, 12.027], [7.302, 1.797, 8.353], [9.735, 8.664, 9.815], [4.41, 7.724, 5.522], [0.564, 7.515, 6.354], [1.47, 0.837, 15.26], [9.622, 7.086, 5.726], [4.414, 2.258, 5.218], [4.156, 2.929, 11.324], [9.368, 0.377, 11.217], [1.221, 1.483, 8.84], [6.127, 2.892, 8.393], [3.434, 6.524, 6.004], [5.806, 6.595, 11.941], [3.928, 3.719, 7.341], [5.436, 10.142, 5.61], [4.317, 1.161, 7.558], [8.194, 6.815, 6.478], [3.628, 3.622, 5.752], [8.135, 2.38, 7.069], [2.898, 6.596, 12.179], [0.884, 2.815, 6.336], [3.536, 6.479, 7.614], [10.07, 1.52, 8.928], [1.424, 10.497, 6.415], [8.848, 4.271, 8.582], [2.868, 0.084, 5.679], [5.616, 8.594, 6.173], [9.577, 3.312, 10.892], [0.703, 9.109, 6.097], [1.504, 0.14, 16.765], [5.433, 3.876, 11.538], [5.008, 10.227, 10.072], [10.112, 3.799, 6.248], [3.898, 2.64, 9.753], [3.544, 6.269, 9.221], [1.507, 2.741, 7.852], [4.995, 5.661, 9.639], [8.556, 8.59, 12.215], [4.748, 10.358, 11.677], [3.248, 7.754, 9.874], [9.258, 3.075, 18.251], [2.821, 8.073, 16.635], [10.096, 0.564, 22.252], [8.349, 9.948, 21.966], [6.894, 1.458, 18.008], [6.597, 9.626, 23.777], [8.348, 7.224, 21.773], [8.344, 1.975, 21.766], [8.366, 7.309, 19.655], [5.072, 6.025, 17.926], [4.784, 3.448, 18.273], [4.846, 8.479, 23.354], [9.887, 0.677, 19.91], [9.145, 0.164, 16.964], [1.345, 8.48, 23.358], [1.345, 4.702, 21.968], [6.848, 0.979, 15.276], [4.846, 9.949, 21.963], [8.345, 3.226, 23.352], [4.614, 2.847, 14.88], [8.346, 4.7, 21.966], [7.731, 8.702, 15.37], [5.168, 1.911, 19.461], [3.097, 1.933, 23.722], [3.1, 7.185, 23.73], [10.365, 8.316, 17.07], [6.596, 5.813, 22.257], [3.649, 0.767, 19.104], [0.006, 9.94, 18.42], [0.323, 7.786, 14.552], [4.844, 4.701, 21.967], [6.593, 7.185, 23.725], [6.595, 1.934, 23.72], [1.832, 9.094, 19.005], [6.864, 3.35, 19.951], [4.842, 7.226, 21.77], [4.856, 8.863, 18.524], [4.844, 1.975, 21.766], [10.092, 1.932, 23.725], [1.345, 9.95, 21.965], [3.095, 0.564, 22.251], [1.342, 7.228, 21.776], [6.93, 3.972, 16.651], [8.22, 1.839, 19.601], [8.347, 8.478, 23.356], [1.362, 6.915, 16.155], [3.094, 9.626, 23.778], [1.342, 1.977, 21.768], [4.844, 3.226, 23.352], [10.098, 9.625, 23.781], [10.093, 7.183, 23.734], [1.272, 7.258, 19.674], [10.095, 5.816, 22.26], [9.969, 4.926, 18.13], [1.344, 3.228, 23.354], [6.598, 0.563, 22.25], [3.094, 5.816, 22.259], [3.289, 9.787, 17.648], [7.514, 8.685, 18.71], [3.099, 6.438, 20.111], [6.637, 0.658, 20.241], [4.975, 1.005, 14.589], [4.853, 7.188, 19.5], [6.439, 4.626, 18.474], [6.595, 4.374, 23.78], [6.562, 6.191, 20.117], [10.079, 5.383, 16.169], [1.236, 6.034, 18.07], [6.082, 5.981, 14.972], [10.095, 4.373, 23.782], [9.604, 9.234, 15.476], [3.094, 4.374, 23.782], [10.111, 5.879, 20.058], [0.809, 5.107, 12.411], [0.213, 0.154, 14.361], [10.048, 8.447, 19.75], [2.314, 5.345, 15.344], [4.509, 4.749, 15.877], [8.243, 5.873, 18.152], [8.878, 3.406, 14.894], [7.98, 5.177, 15.319], [2.703, 0.54, 14.206], [8.511, 6.195, 13.665], [6.69, 9.87, 17.101], [1.24, 2.4, 15.426], [8.016, 2.216, 16.286], [10.135, 7.035, 12.603], [6.762, 7.575, 13.579], [4.608, 10.447, 16.246], [1.585, 1.313, 10.422], [0.487, 4.102, 14.55], [1.403, 0.141, 12.293]]}, "structure_after_r2SCAN": {"cell_angstrom": [10.5, 10.5, 29.0], "elements": "O Si O O O O Si O O O Si O O Si O O Si Si Si O O Si O O O Si Si O Si O O O Si O O Si Si O O Si O Si O Si O O O O Si Si O O Si O O Si O O Si O O O O O O O Si O O O Si O O O Hf O O O O O Hf O O Hf O O Hf O O O Hf O O O Hf O O O Hf O Hf O O O O O O O O O O O Hf O O Hf Hf Hf O O Hf O O Hf Hf Hf Hf Hf Hf Hf O O O Hf Hf Hf O O O O O O Hf O O O O O O Dy O O Sc O O Dy O Sc Dy Dy O O Dy Dy", "tags": "01001000101100110111010010110011010010011000100000010010000101110110111111221222111211221221211221211122211212222211212222212122211111112111121211111111111111111111", "positions_angstrom": [[7.891, 5.193, 6.357], [9.323, 1.802, 10.292], [6.822, 0.282, 8.087], [1.609, 0.13, 8.037], [2.928, 3.747, 11.988], [0.536, 1.276, 5.916], [8.693, 3.921, 7.021], [8.406, 7.182, 8.058], [3.451, 9.42, 11.862], [0.491, 7.145, 7.95], [8.95, 4.631, 10.124], [7.77, 1.842, 9.891], [2.058, 3.404, 5.407], [9.74, 7.282, 8.997], [9.804, 6.072, 10.127], [7.232, 9.216, 10.002], [4.563, 2.6, 8.296], [2.805, 8.007, 11.293], [2.291, 5.194, 11.562], [7.52, 5.027, 10.65], [5.439, 8.671, 7.79], [8.636, 9.43, 10.795], [3.94, 5.146, 5.268], [1.858, 6.798, 5.678], [2.481, 5.348, 9.93], [4.308, 0.776, 5.967], [5.956, 5.365, 10.905], [1.274, 8.497, 11.415], [6.03, 9.64, 8.94], [7.02, 7.79, 5.884], [5.769, 9.983, 12.788], [4.405, 1.452, 11.989], [7.302, 1.797, 8.353], [9.709, 8.662, 9.812], [4.41, 7.724, 5.522], [0.564, 7.515, 6.354], [1.531, 0.947, 15.081], [9.622, 7.086, 5.726], [4.414, 2.258, 5.218], [4.186, 2.953, 11.32], [9.398, 0.402, 11.17], [1.221, 1.483, 8.84], [6.127, 2.892, 8.393], [3.434, 6.524, 6.004], [5.809, 6.694, 11.733], [3.928, 3.719, 7.341], [5.436, 10.142, 5.61], [4.317, 1.161, 7.558], [8.194, 6.815, 6.478], [3.628, 3.622, 5.752], [8.135, 2.38, 7.069], [2.961, 6.606, 12.124], [0.884, 2.815, 6.336], [3.536, 6.479, 7.614], [10.071, 1.527, 8.899], [1.424, 10.497, 6.415], [8.848, 4.271, 8.582], [2.868, 0.084, 5.679], [5.616, 8.594, 6.173], [9.619, 3.316, 10.878], [0.703, 9.109, 6.097], [1.59, 0.205, 16.551], [5.441, 3.928, 11.526], [4.983, 10.27, 10.003], [10.112, 3.799, 6.248], [3.91, 2.648, 9.755], [3.656, 6.25, 9.19], [1.507, 2.741, 7.852], [5.096, 5.578, 9.509], [8.611, 8.709, 12.213], [4.781, 10.362, 11.607], [3.455, 7.743, 9.84], [9.37, 3.088, 17.797], [2.956, 8.194, 16.183], [10.262, 0.512, 21.789], [8.515, 9.896, 21.502], [7.016, 1.54, 17.595], [6.763, 9.574, 23.314], [8.513, 7.173, 21.31], [8.51, 1.923, 21.302], [8.525, 7.253, 19.2], [5.211, 6.007, 17.516], [4.891, 3.448, 17.928], [5.012, 8.427, 22.891], [10.026, 0.677, 19.504], [9.225, 0.177, 16.644], [1.511, 8.428, 22.894], [1.511, 4.65, 21.504], [6.96, 1.032, 14.9], [5.011, 9.897, 21.499], [8.511, 3.174, 22.888], [4.704, 2.949, 14.534], [8.512, 4.648, 21.502], [7.769, 8.743, 15.146], [5.293, 1.904, 19.098], [3.263, 1.881, 23.258], [3.266, 7.133, 23.267], [10.455, 8.338, 16.673], [6.762, 5.762, 21.793], [3.754, 0.72, 18.905], [0.135, 9.921, 18.06], [0.454, 7.959, 14.174], [5.009, 4.649, 21.503], [6.758, 7.134, 23.262], [6.761, 1.882, 23.256], [1.969, 9.053, 18.632], [6.997, 3.332, 19.568], [5.008, 7.174, 21.307], [4.993, 8.852, 18.106], [5.009, 1.923, 21.302], [10.258, 1.88, 23.261], [1.511, 9.898, 21.502], [3.261, 0.512, 21.787], [1.508, 7.176, 21.312], [6.987, 3.972, 16.224], [8.361, 1.85, 19.17], [8.513, 8.426, 22.893], [1.502, 7.018, 15.734], [3.26, 9.574, 23.314], [1.508, 1.925, 21.304], [5.01, 3.174, 22.888], [10.263, 9.573, 23.318], [10.259, 7.131, 23.27], [1.435, 7.219, 19.243], [10.261, 5.764, 21.796], [10.148, 4.913, 17.68], [1.51, 3.176, 22.89], [6.763, 0.511, 21.786], [3.26, 5.764, 21.795], [3.413, 9.827, 17.354], [7.628, 8.644, 18.346], [3.268, 6.399, 19.647], [6.793, 0.618, 19.762], [5.063, 1.108, 14.342], [5.02, 7.171, 19.081], [6.562, 4.587, 18.072], [6.761, 4.322, 23.316], [6.725, 6.139, 19.662], [10.218, 5.475, 15.738], [1.397, 6.062, 17.601], [6.157, 6.052, 14.692], [10.261, 4.321, 23.318], [9.633, 9.293, 15.146], [3.26, 4.322, 23.318], [10.276, 5.815, 19.585], [0.824, 5.156, 12.211], [0.257, 0.317, 14.163], [10.194, 8.394, 19.345], [2.426, 5.434, 14.932], [4.584, 4.834, 15.547], [8.401, 5.834, 17.665], [8.998, 3.484, 14.534], [8.078, 5.246, 15.022], [2.747, 0.615, 14.024], [8.526, 6.29, 13.39], [6.789, 9.932, 16.821], [1.341, 2.502, 15.323], [8.131, 2.264, 15.891], [10.17, 7.084, 12.366], [6.776, 7.672, 13.395], [4.718, 10.661, 16.054], [1.594, 1.347, 10.41], [0.608, 4.121, 14.256], [1.431, 0.08, 12.204]]}, "notes_on_the_results": {"known_limit": "Where our DFT code holds a lanthanide's 4f shell in the core, it uses pslibrary's PAW files with an added f projector. That projector was set by agreement with VASP, so a repeat in VASP isn't wholly independent. "}, "run_times": ["melt and quench of 2 cells with the learned potential PET-MAD, 64 runs (164 atoms): 2,870 to 5,125 s each on 4 vCPUs (AMD EPYC).", "r²SCAN relaxation in our DFT code, 128 runs (164 atoms): 122 to 1,159 s each on 16 vCPUs (AMD EPYC, Intel Xeon).", "HSE06 single point in our DFT code, 4 runs (164 atoms): 461 to 818 s each on 16 vCPUs (AMD EPYC, Intel Xeon)."]}